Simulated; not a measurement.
{"film": "W", "face": "W(110)", "precursor": "W(C6H6)2", "co_reactants": ["NH3"], "abbreviations": {"C6H6": "benzene, C6H6"}, "about": "A calculated cycle of thermal atomic layer deposition (ALD), in growth on one face of the film itself, so it says nothing of nucleation on another material. Its values are calculated, and use a measurement only where they say so. The precursor and the process may never have been tried, and volatility wasn't calculated. * marks an adsorbed species, (g) a gas and (s) a solid. Formulas show which atoms are joined, and no multiple bonds.", "caveat": "In rev-vdW-DF2's tests of this slab with Cl, CO and an adatom, a finer k-mesh than the energies' moved an energy of adsorption by up to 0.04 eV (2.1%), a wider cell (where the site was the same) by 0.010 eV (0.5%), and more held layers by 0.02 eV (0.8%), where the percentages are of those energies' mean size.", "series": ["Thermal ALD on W(110) with NH3, in which the metal's precursor changes", "Thermal ALD on W(110) from W(C6H6)2, in which the co-reactant changes", "Thermal ALD from W(C6H6)2 and NH3, in which the film or its face changes"], "conditions": "W(C6H6)2 at 10 Pa for 2 s, then NH3 at 100 Pa for 10 s, each followed by 5 s in vacuum.", "method": {"slab": "The slab was cut from the crystal at rev-vdW-DF2's lattice (a = 3.172 Å), and is 6.7 Å thick, with its lowest 50% of atoms held.", "dft": "Plane-wave PAW DFT in our DFT code. Each adsorbed fragment and each step was calculated alone on a slab about 11 to 14 Å wide. Learned potentials proposed poses and paths, and rev-vdW-DF2 gave the structures and the adsorbates' harmonic vibrations. r²SCAN+rVV10, optB88-vdW and RPBE are single points on those. optB88-vdW is close kin to rev-vdW-DF2, so their agreement shows little. RPBE has no dispersion, and can leave a molecule unbound on those structures, which acts as a false barrier to its landing, so its kinetics means little for bulky precursors.", "network": "The steps were listed by rule: the loss of each ligand, the scissions of small fragments, chosen transfers of H and of ligands, and the ways to volatile products. A step outside that list may be faster. A metal complex or silane that any of our cycles doses is taken only in the pose in which it lands, even where a step makes it on the face. Some have a form that is lower by 0.2 to about 2 eV, so such a step can be far too slow. A larger ligand breaks down only by the one or two routes that a rough search with the learned potential PET-MAD found easiest, and takes H in one order. That choice matters: for one Ru precursor, adding other cycles' carbon fragments cut the growth 7 to 600 times, and the precursor's own deposition thousands of times.", "rates": "Harmonic transition-state theory, on the adsorbates' own modes less a saddle's lowest, with those under 50 cm⁻¹ raised to that, and ideal gases with their full entropy. There's no tunnelling, and equivalent paths count once. Diffusion and a molecule's landing in its adsorbed state are assumed to have no barrier. An atom joins or leaves a solid, with no barrier, as a bare adatom. On a flat face a lone one usually lies well above the solid, so the last ligand may leave more easily at a real step or island. A metal atom can also do so with one of the face's O, as at a kink, and in a further run with one halogen. Either can give etching, which may or may not be real. Where DFT's layers of a compound film's own elements, or of Al or Zn, gather into islands, atoms also pass straight between those and the solids, which can speed etching as well as growth, though a step's values are a lone adatom's. Other atoms first have to leave theirs.", "simulation": "Our own mean-field rate equations, with 15 sites a nm² and nothing fitted to measurements, ran from the clean face for up to 100 cycles. Residues can go on building up for thousands, so even a growth that isn't marked as still changing may later fall, or stop. By-products never return, one with a metal, Si or B but no C or H leaves no faster than its vapour pressure in that functional allows (where it isn't also a reactant, and the calculated solids and 100 Pa of O2 can make it up; RPBE's is often many powers of ten above the others', and can give false etching), and the face keeps its structure. In a cycle, residues stay on top and block the face, and a solid that their chemical potentials favour is only noted. The precursor was also run by itself, on the steps that all its cycles on this face share, and once more with its metal's carbides, nitrides, oxides and phosphides free to grow and one atomic layer of the film within reach. Any carbon of its own can also become graphite, with no barrier, in a third such run, and in no other. In those three its own O, and its N except on a nitride, are crowded as its other fragments are. No other solid has a surface of its own, so the model can miss the growth of an oxide that ends a real window. The cycles ended sooner only where they repeated exactly, or were very slow to integrate. Any others are marked as still changing if their deposit varied by over 5% plus 0.005 atoms a nm² in the last 30, unless they swing. A swing's mean can depend on the time steps. Bare foreign adatoms that are under 1e-20 a site name no solid, unless the face also holds islands of them, or bare carbon chains.", "crowding": "A fragment's binding weakens as in DFT's layers of it, or of one with the same two or more atoms other than H, and steeply beyond the densest, which a small cell can make too sharp for a large ligand. Any other, and NH3, is raised by the layer's spreading pressure times its van der Waals footprint, and if it's volatile by at most its binding. Any attraction in DFT's layers is left out, unless single atoms gather into islands. A gas with a calculated vapour pressure counts as volatile above 1e-4 Pa, a sharp switch that can itself start or stop the growth. Only this cycle's own layers lend their curves, so another cycle on this face may crowd the same fragment differently. A molecule that may lie on top of the layer takes almost no room, so one that evaporates slowly can pile up past a layer. A metal complex's saddle is raised as its reactants are, and any other by the mean of its two sides. There are no hydrogen bonds between unlike species, so NH3 and H2O are hindered too much. In 5678 of our rev-vdW-DF2 calculations of a fragment or a saddle in a layer of another, made after this rule was chosen, the mean rise was 0.52 eV, and 0.80 eV by this rule, whose mean error was 0.50 eV (77% of the rises' mean size). 40% of those layers were of O, CO, Cl or F, and 75% on pure metals. A full layer can jam, since a step's products need their whole size in it, which can give a false lack of growth. Growth can be very sensitive to those sizes: making one residue 7% smaller cut one cycle's a hundredfold, and giving fragments that differ only in H their own sizes, in place of one, moved some onsets by over 200 K, in several functionals alike. The model also assumes that H crowds only H, that bare metal atoms crowd only each other, that a co-reactant's own O, N, halogen, Si, B, Al or Zn species crowd only each other (but for O beside a halide or oxide precursor), and that all the rest crowd each other. In DFT's layers those groups do crowd each other. The assumption stands in for a real layer's defects and for reactions on top of it, so the groups' amounts can add up to more than a real face holds. One further run has a single group. Where a layer was calculated in two cells, and its lone fragment binds more strongly in the wider one than in the narrower, that gain is left out, as is any smaller repulsion."}, "checks_against_measurements": ["This model missed our pass mark against published processes (70% of each outcome right, and temperatures within 50 K, better than guessing their median and 75% in order). So did an earlier version, whose cases guided its changes. It ran at its own doses, on flat faces, and is fitted to no case, but wasn't built blind to any. Growth counted, self-limited or not, at any temperature that the paper tried, unless one foreign solid stayed favoured. The figures are rev-vdW-DF2's. Its new cases are too few for a pass. Of 6 processes that grew the metal, it grew it in 3, but all of those are just old cases with one more dose. In 6 that grew an oxide or a nitride, it grew no metal, but nothing else either. For 7 precursors, its temperatures of decomposition were a mean 219 K from the published ones (42% of the absolute temperature; +162 K with its sign), or 120 K (23%; +40 K) if their carbon can become graphite, against 85 K for guessing their median. Many of the published ones are only upper bounds, and one is disputed. On the old cases, which are no test of the changes, it grew the metal in 19 of the 24 that did (RPBE in 4, and rev-vdW-DF2 in 2 if every adsorbate crowds every other), and wrongly in 3 of the 11 that didn't. It was off by 78 K (16%; +58 K) in 18 lowest reported temperatures of growth, against 47 K for guessing, and by 267 K (50%; +255 K) in 8 of decomposition, or 126 K (24%; +37 K) with graphite, against 86 K. Temperatures outside 50 to 650 °C count as those ends, and without graphite 9 of the 15 precursors didn't decompose below 650 °C. Most of the processes that grew the metal burn the ligands of Ru, Rh or Ir, and none confirms the model's growth from a chloride, or of a silicide or an aluminide.", "The model also missed our pass mark on published processes for Co, Cu, Ni, Pt, W and four nitrides, with no silicide or aluminide among them. They were listed beforehand, but the model was then changed after runs on closely related cycles, and a few weren't calculated. In rev-vdW-DF2 it grew the metal in 13 of 15 that did (7 if every adsorbate crowds every other, and 4 in RPBE), though two of those were only a Cu precursor's own decomposition. The count stayed at 13 until more of nitrogen's steps were added, which made it 14, but that came after these results had been seen, so the gain is no test. It grew the metal in just 2 of 12 more that had been set aside as poorer tests. It grew a conducting nitride in 2 of 10 that did, and only from 450 °C. Of 28 that gave an oxide, another nitride or nothing, it wrongly grew the conductor in 11 (4 with that crowding), and nothing in 14. With O₂ or O₃ as the only co-reactant, all 12 processes of Co, Cu, Ni and W really gave oxides, but it gave the metal in 7. It was off by a mean 122 K (23% of the absolute temperature; +89 K with its sign) in 11 lowest reported temperatures of growth, most of all on the nitrides, against 79 K for guessing their median. In 11 temperatures of decomposition, many only bounds and none on Cu or Ni, it was off by 264 K (51%; +264 K), or 135 K (26%; +84 K) with graphite, against 66 K. Those figures count as 650 °C the 2 that didn't grow below that, and the 7 that didn't decompose (1 with graphite).", "Against the tabulated enthalpies of 26 whole reactions of 12 precursors (halides, carbonyls and RuO₄), for each molecule of precursor, the mean absolute error was 1.57 eV (47% of the mean size) in rev-vdW-DF2, 1.59 (47%) in r²SCAN+rVV10, 1.94 (57%) in optB88-vdW and 1.76 (52%) in RPBE. Every one was too far uphill in every method, so the methods' spread doesn't show this error. VASP repeated three of them in all but RPBE, and was a further 0.05 to 0.36 eV uphill (2% to 13% of the error). In rev-vdW-DF2, 93 differences between them of over 0.3 eV (5.1 on average) were 15% off, and 95% had the right sign. So rev-vdW-DF2 missed our pass mark (0.5 eV and 15%). For 3 that burn two precursors' ligands, the mean absolute error was 5.53 eV (8.9% of the mean size) in rev-vdW-DF2, 4.46 (7.1%) in r²SCAN+rVV10, 5.67 (9.1%) in optB88-vdW and 4.88 (7.8%) in RPBE. So rev-vdW-DF2 missed our pass mark (the same).", "Against 15 barriers of small molecules on Ru, Rh, Ir and NiAl, derived from measurements (three are those of functionals that match molecular beams, one of them RPBE), the mean absolute error was 0.41 eV (46% of the mean size) in rev-vdW-DF2, 0.50 (55%) in r²SCAN+rVV10, 0.35 (39%) in optB88-vdW and 0.16 (18%) in RPBE. On average rev-vdW-DF2 put the 7 from the gas 0.56 eV (77%) too low, the 5 splittings on the surface 0.29 eV (31%) too low and the 3 recombinations 0.28 eV (22%) too high. In rev-vdW-DF2, 29 differences between them of over 0.2 eV (0.87 on average) were 58% off, and 86% had the right sign. So rev-vdW-DF2 missed our pass mark (0.2 eV and 25%, with differences under 50% off and 85% right in sign). RPBE met it. Trends between faces are barely tested. No measured case had a halogen, a precursor or a large ligand, or was on Mo or a silicide.", "Against 9 binding energies of H, O and small molecules on Ru, Rh and Ir, derived from measurements, the mean absolute error was 0.33 eV (29% of the mean size) in rev-vdW-DF2, 0.49 (43%) in r²SCAN+rVV10, 0.33 (29%) in optB88-vdW and 0.29 (25%) in RPBE. In rev-vdW-DF2, all of them were too strong. RPBE's error is mostly that of NH₃ and two alkanes, which it binds too weakly or not at all. In rev-vdW-DF2, 7 differences between them of over 0.2 eV (0.61 on average) were 25% off, and 100% had the right sign. So rev-vdW-DF2 missed our pass mark (0.2 eV and 25%, with differences under 50% off and 85% right in sign). Trends between faces are barely tested. No measured case had a halogen, a precursor or a large ligand, or was on Mo or a compound."], "this_network": {"fragments": 56, "steps": {"with a saddle": 74, "with an estimated top": 2}, "layers": 12}, "how_steps_are_given": "Each functional's list is the reaction energy and the barrier (electronic, in eV), and log10 of the rate constant per second at 200, 300 and 400 °C. All are for the bare face, and count from reactants that lie apart, so crowding changes them. A rate is the constant times each reactant's coverage, and a landing's is for one site at its dose's pressure. The bonds and the prefactor are rev-vdW-DF2's, and the prefactor goes with the electronic barrier at 300 °C. The lists of fastest steps rank only scissions, chosen transfers and desorption, and not additions or most other reverse steps, which may be faster.", "cycle": {"simulation": "rev-vdW-DF2's at 400 °C", "outcome": "no growth of W, with solid WC favoured", "route": "A closed route for one unit of film, which doesn't run at any useful rate. It's pieced together from the commonest steps in any of that simulation's cycles, with a preference for taking up a co-reactant and for ordinary by-products.", "net": {"reaction": "W(C6H6)2(g) + 3 NH3(g) → W(s) + 9/2 C2H4(g) + 3 HCN(g)", "electronic energy, and free energy at 200, 300 and 400 °C with each gas at 1 bar, in eV": {"rev-vdW-DF2": [5.01, 1.42, 0.76, 0.11], "r²SCAN+rVV10": [5.41, 1.82, 1.16, 0.51], "optB88-vdW": [4.55, 0.96, 0.3, -0.36], "RPBE": [3.64, 0.05, -0.61, -1.26]}, "agreement": "The functionals disagree on the sign at 300 °C, where they differ by up to 1.77 eV, or 250% of its mean size.", "by_other_methods": {"about": "Enthalpy at 298 K, partly from measurement. The gases and the solid's free atoms are in each method, in Gaussians, with rev-vdW-DF2's vibrations. The atoms condense by their elements' measured enthalpies of sublimation (CRC Handbook, 2000), and a compound forms from its elements in rev-vdW-DF2. It has no spin–orbit coupling, whose lowering of a heavy atom would put deposition further downhill. No rate or simulation uses it. Against the tabulated enthalpies of 12 reductions of gaseous halides and oxides by H₂, the mean absolute error was 0.46 eV (20% of the mean size) in ωB97M-V, 0.55 (23%) in ωB97M(2) and 0.35 (15%) in CCSD(T). So ωB97M-V missed our pass mark (0.5 eV and 15%). On the 26 reactions by which the slabs' methods were checked, the mean absolute error was 0.72 eV (21% of the mean size) in ωB97M-V, 0.85 (25%) in ωB97M(2) and 0.32 (9.4%) in CCSD(T). On the 3 that burn ligands, the mean absolute error was 1.68 eV (2.7% of the mean size) in ωB97M-V, 1.68 (2.7%) in ωB97M(2) and 0.32 (2.1%) in CCSD(T) (on the 1 that gave a value). No scored case had Rh or Ir.", "enthalpy_at_25_°C_eV": {"CCSD(T)": 3.88, "ωB97M-V": 3.72, "ωB97M(2)": 4.72}}}, "doses": [{"dose": "W(C6H6)2", "sum": "W(C6H6)2(g) → W(s) + 6 C2* + 12 H*", "steps": [{"step": "W(C6H6)2(g) → W(C6H6)2*", "rev-vdW-DF2": [-1.89, 0.0, 3.6, 3.6, 3.6], "r²SCAN+rVV10": [-2.2, 0.0, 3.6, 3.6, 3.6], "optB88-vdW": [-1.69, 0.0, 3.6, 3.6, 3.6], "RPBE": [-0.03, 0.0, 1.2, 1.1, 1.2]}, {"step": "W(C6H6)2* → W(cyclo[CCHCHCHCHCH])(C6H6)* + H*", "rev-vdW-DF2": [-4.67, 0.62, 7.3, 8.2, 8.9], "r²SCAN+rVV10": [-5.17, 0.58, 7.7, 8.6, 9.2], "optB88-vdW": [-4.54, 0.68, 6.7, 7.7, 8.4], "RPBE": [-3.76, 0.66, 7.0, 7.9, 8.6], "bonds_at_the_saddle": "C–H 1.58 Å", "log10_prefactor": 13.7}, {"step": "W(cyclo[CCHCHCHCHCH])(C6H6)* → W(C6H6)* + cyclo[CCHCHCHCHCH]*", "rev-vdW-DF2": [0.29, 0.99, 2.4, 4.4, 5.8], "r²SCAN+rVV10": [0.24, 1.16, 0.7, 3.0, 4.6], "optB88-vdW": [0.33, 0.84, 4.1, 5.8, 7.0], "RPBE": [0.33, 0.49, 7.8, 8.9, 9.6], "bonds_at_the_saddle": "W–C 3.14 Å", "log10_prefactor": 13.2}, {"step": "W(C6H6)* → W* + C6H6*", "rev-vdW-DF2": [-0.04, 0.43, 8.0, 8.9, 9.5], "r²SCAN+rVV10": [-0.08, 0.52, 6.9, 8.0, 8.8], "optB88-vdW": [-0.1, 0.33, 9.0, 9.7, 10.2], "RPBE": [-0.19, 0.36, 8.7, 9.5, 10.0], "bonds_at_the_saddle": "W–C 3.37 Å", "log10_prefactor": 12.6}, {"step": "C6H6* → cyclo[CCHCHCHCHCH]* + H*", "rev-vdW-DF2": [-0.04, 0.84, 5.8, 7.1, 8.1], "r²SCAN+rVV10": [-0.09, 5.1, 6.5, 7.6], "optB88-vdW": [-0.04, 0.87, 5.5, 6.9, 7.9], "RPBE": [-0.03, 0.89, 5.3, 6.7, 7.7], "bonds_at_the_saddle": "C–H 1.68 Å", "log10_prefactor": 14.5}, {"step": "cyclo[CCHCHCHCHCH]* → CHCHCHCHCCH*", "times": "2", "rev-vdW-DF2": [-1.36, 0.68, 6.4, 7.5, 8.3], "r²SCAN+rVV10": [-1.63, 0.62, 7.0, 8.0, 8.8], "optB88-vdW": [-1.19, 0.76, 5.5, 6.8, 7.7], "RPBE": [-1.3, 0.73, 5.8, 7.0, 7.9], "bonds_at_the_saddle": "C–C 1.99 Å", "log10_prefactor": 13.5}, {"step": "CHCHCHCHCCH* → CHCCHCHCCH* + H*", "times": "2", "rev-vdW-DF2": [-1.1, 0.47, 8.9, 9.7, 10.2], "r²SCAN+rVV10": [-1.24, 0.48, 8.9, 9.7, 10.2], "optB88-vdW": [-1.13, 0.5, 8.7, 9.5, 10.0], "RPBE": [-1.23, 0.54, 8.2, 9.1, 9.8], "bonds_at_the_saddle": "C–H 1.46 Å", "log10_prefactor": 13.9}, {"step": "CHCCHCHCCH* → CHCCHCHC* + CH*", "times": "2", "rev-vdW-DF2": [-0.09, 1.0, 3.0, 4.8, 6.1], "r²SCAN+rVV10": [-0.24, 0.99, 3.1, 4.9, 6.2], "optB88-vdW": [-0.05, 1.05, 2.4, 4.3, 5.7], "RPBE": [-0.01, 1.13, 1.5, 3.6, 5.0], "bonds_at_the_saddle": "C–C 2.05 Å", "log10_prefactor": 13.6}, {"step": "CHCCHCHC* → CCHCHC* + CH*", "times": "2", "rev-vdW-DF2": [-0.34, 0.93, 4.2, 5.8, 7.0], "r²SCAN+rVV10": [-0.53, 0.94, 4.1, 5.8, 6.9], "optB88-vdW": [-0.33, 0.95, 4.0, 5.7, 6.9], "RPBE": [-0.42, 0.95, 4.0, 5.7, 6.9], "bonds_at_the_saddle": "C–C 2.03 Å", "log10_prefactor": 14.0}, {"step": "CCHCHC* → CCHCC* + H*", "times": "2", "rev-vdW-DF2": [-0.03, 0.98, 3.6, 5.2, 6.4], "r²SCAN+rVV10": [-0.11, 1.03, 3.1, 4.8, 6.0], "optB88-vdW": [0.05, 1.07, 2.7, 4.5, 5.7], "RPBE": [0.05, 1.08, 2.6, 4.4, 5.6], "bonds_at_the_saddle": "C–H 1.41 Å", "log10_prefactor": 13.9}, {"step": "CCHCC* → CHC* + C2*", "times": "2", "rev-vdW-DF2": [-1.31, 0.26, 10.4, 10.8, 11.1], "r²SCAN+rVV10": [-1.62, 0.16, 11.5, 11.7, 11.9], "optB88-vdW": [-1.29, 0.31, 9.8, 10.4, 10.7], "RPBE": [-1.33, 0.33, 9.7, 10.2, 10.6], "bonds_at_the_saddle": "C–C 1.80 Å", "log10_prefactor": 13.1}, {"step": "CHC* → C2* + H*", "times": "2", "rev-vdW-DF2": [-0.15, 1.0, 3.8, 5.5, 6.7], "r²SCAN+rVV10": [-0.28, 1.04, 3.5, 5.2, 6.4], "optB88-vdW": [-0.13, 1.04, 3.5, 5.2, 6.4], "RPBE": [-0.12, 1.08, 3.0, 4.9, 6.1], "bonds_at_the_saddle": "C–H 1.61 Å", "log10_prefactor": 14.3}, {"step": "CH* → C* + H*", "times": "4", "rev-vdW-DF2": [0.11, 1.28, 0.6, 2.8, 4.4], "r²SCAN+rVV10": [0.01, 1.27, 0.7, 2.9, 4.4], "optB88-vdW": [0.17, 1.33, 0.1, 2.3, 4.0], "RPBE": [0.25, 1.32, 0.2, 2.5, 4.1], "bonds_at_the_saddle": "C–H 1.58 Å", "log10_prefactor": 14.1}, {"step": "2 C* → C2*", "times": "2", "rev-vdW-DF2": [-0.17, 1.71, -4.8, -1.7, 0.5], "r²SCAN+rVV10": [-0.07, 1.87, -6.5, -3.1, -0.7], "optB88-vdW": [-0.24, 1.65, -4.1, -1.1, 1.0], "RPBE": [-0.37, 1.5, -2.5, 0.2, 2.2], "bonds_at_the_saddle": "C–C 2.04 Å", "log10_prefactor": 13.4}, {"step": "W* → W(s)", "reaction_energy_eV": {"rev-vdW-DF2": -1.3, "r²SCAN+rVV10": -1.36, "optB88-vdW": -1.22, "RPBE": -1.2}}]}, {"dose": "NH3", "sum": "3 NH3(g) + 6 C2* + 12 H* → 9/2 C2H4(g) + 3 HCN(g)", "steps": [{"step": "NH3(g) → NH3*", "times": "3", "rev-vdW-DF2": [-1.21, 0.0, 5.3, 5.2, 5.2], "r²SCAN+rVV10": [-1.33, 0.0, 5.3, 5.2, 5.2], "optB88-vdW": [-1.2, 0.0, 5.3, 5.2, 5.2], "RPBE": [-0.76, 0.0, 5.3, 5.2, 5.2]}, {"step": "C2* → 2 C*", "times": "3/2", "rev-vdW-DF2": [0.17, 1.89, -6.3, -2.8, -0.4], "r²SCAN+rVV10": [0.07, 1.94, -6.9, -3.3, -0.8], "optB88-vdW": [0.24, 1.89, -6.3, -2.8, -0.4], "RPBE": [0.37, 1.86, -6.0, -2.6, -0.2], "bonds_at_the_saddle": "C–C 2.04 Å", "log10_prefactor": 13.8}, {"step": "NH3* + N* → NH2* + NH*", "times": "3", "rev-vdW-DF2": [-0.66, 0.54, 7.7, 8.4, 8.9], "r²SCAN+rVV10": [-0.66, 0.58, 7.2, 8.0, 8.6], "optB88-vdW": [-0.64, 0.56, 7.4, 8.2, 8.7], "RPBE": [-0.48, 0.65, 6.5, 7.4, 8.1], "bonds_at_the_saddle": "N–H 1.23 Å, N–H 1.42 Å", "log10_prefactor": 13.1}, {"step": "NH2* → NH* + H*", "times": "3", "rev-vdW-DF2": [-0.98, 0.58, 9.0, 9.8, 10.3], "r²SCAN+rVV10": [-1.17, 0.51, 9.7, 10.3, 10.8], "optB88-vdW": [-0.92, 0.66, 8.1, 9.0, 9.7], "RPBE": [-0.89, 0.66, 8.2, 9.1, 9.7], "bonds_at_the_saddle": "N–H 1.23 Å", "log10_prefactor": 14.8}, {"step": "NH* → H* + N*", "times": "6", "rev-vdW-DF2": [-0.22, 1.24, 1.7, 3.7, 5.2], "r²SCAN+rVV10": [-0.34, 1.28, 1.3, 3.4, 4.9], "optB88-vdW": [-0.2, 1.29, 1.2, 3.3, 4.8], "RPBE": [-0.24, 1.24, 1.7, 3.7, 5.2], "bonds_at_the_saddle": "N–H 1.36 Å", "log10_prefactor": 14.7}, {"step": "C2* + H* → CHC*", "times": "9/2", "rev-vdW-DF2": [0.15, 1.16, 1.2, 3.4, 4.9], "r²SCAN+rVV10": [0.28, 1.31, -0.4, 2.0, 3.7], "optB88-vdW": [0.13, 1.17, 1.1, 3.3, 4.8], "RPBE": [0.12, 1.2, 0.8, 3.0, 4.6], "bonds_at_the_saddle": "C–H 1.61 Å", "log10_prefactor": 13.6}, {"step": "CHC* + H* → C2H2*", "times": "9/2", "rev-vdW-DF2": [0.01, 1.15, 1.4, 3.6, 5.1], "r²SCAN+rVV10": [0.11, 1.32, -0.4, 2.1, 3.8], "optB88-vdW": [-0.02, 1.16, 1.4, 3.5, 5.0], "RPBE": [-0.02, 1.19, 1.0, 3.2, 4.8], "bonds_at_the_saddle": "C–H 1.66 Å", "log10_prefactor": 13.7}, {"step": "C2H2* + H* → CH2CH*", "times": "9/2", "rev-vdW-DF2": [1.31, 1.4, -2.4, 0.3, 2.2], "r²SCAN+rVV10": [1.52, 1.56, -4.1, -1.1, 1.0], "optB88-vdW": [1.26, 1.39, -2.2, 0.4, 2.3], "RPBE": [1.32, 1.41, -2.5, 0.2, 2.1], "bonds_at_the_saddle": "C–H 1.23 Å", "log10_prefactor": 12.6}, {"step": "CH2CH* + H* → C2H4*", "times": "9/2", "rev-vdW-DF2": [0.65, 0.96, 3.0, 4.8, 6.0], "r²SCAN+rVV10": [0.75, 1.08, 1.7, 3.7, 5.2], "optB88-vdW": [0.61, 0.95, 3.1, 4.8, 6.1], "RPBE": [0.62, 0.96, 2.9, 4.7, 6.0], "bonds_at_the_saddle": "C–H 1.65 Å", "log10_prefactor": 13.2}, {"step": "C2H4* → C2H4(g)", "times": "9/2", "rev-vdW-DF2": [1.88, 1.88, -3.1, 0.4, 2.8], "r²SCAN+rVV10": [2.23, 2.23, -6.9, -2.7, 0.2], "optB88-vdW": [1.7, 1.7, -1.3, 1.9, 4.1], "RPBE": [1.05, 1.05, 5.6, 7.6, 9.0], "log10_prefactor": 16.9}, {"step": "C* + N* → CN*", "times": "3", "rev-vdW-DF2": [0.63, 2.13, -9.4, -5.5, -2.7], "r²SCAN+rVV10": [0.75, 2.32, -11.5, -7.2, -4.2], "optB88-vdW": [0.63, 2.11, -9.2, -5.3, -2.6], "RPBE": [0.54, 2.02, -8.2, -4.5, -1.9], "bonds_at_the_saddle": "C–N 1.85 Å", "log10_prefactor": 13.3}, {"step": "CN* + H* → HCN*", "times": "3", "rev-vdW-DF2": [0.06, 1.25, 0.4, 2.7, 4.3], "r²SCAN+rVV10": [0.16, 1.4, -1.2, 1.3, 3.2], "optB88-vdW": [0.03, 1.25, 0.4, 2.7, 4.3], "RPBE": [0.04, 1.28, 0.0, 2.4, 4.1], "bonds_at_the_saddle": "C–H 1.61 Å", "log10_prefactor": 13.6}, {"step": "HCN* → HCN(g)", "times": "3", "rev-vdW-DF2": [3.62, 3.62, -20.9, -14.3, -9.6], "r²SCAN+rVV10": [4.06, 4.06, -25.6, -18.1, -12.9], "optB88-vdW": [3.44, 3.44, -19.0, -12.7, -8.3], "RPBE": [2.87, 2.87, -12.9, -7.7, -4.0], "log10_prefactor": 17.5}]}]}, "competing_reactions": {"fastest_steps_of_each_reactant_and_ligand": {"W(C6H6)2*": [{"step": "W(C6H6)2* → W(cyclo[CCHCHCHCHCH])(C6H6)* + H*", "values": "as above"}, {"step": "W(C6H6)2* → W(C6H6)* + C6H6*", "note": "Its top isn't a converged saddle, but is held where a learned potential's was.", "rev-vdW-DF2": [-4.34, 2.4, 4.0, 5.1], "r²SCAN+rVV10": [-4.84, 0.85, 3.0, 4.5, 5.5], "optB88-vdW": [-4.17, 0.89, 2.6, 4.1, 5.2], "RPBE": [-3.4, 0.77, 3.9, 5.2, 6.2], "log10_prefactor": 12.0}, {"step": "W(C6H6)2* → W(C6H6)2(g)", "rev-vdW-DF2": [1.89, 1.89, -4.3, -0.8, 1.7], "r²SCAN+rVV10": [2.2, 2.2, -7.7, -3.6, -0.7], "optB88-vdW": [1.69, 1.69, -2.2, 1.0, 3.2], "RPBE": [0.03, 0.03, 13.0, 13.1, 13.1], "log10_prefactor": 15.8}], "NH3*": [{"step": "NH3* + N* → NH2* + NH*", "values": "as above"}, {"step": "NH3* → NH2* + H*", "rev-vdW-DF2": [-0.87, 0.86, 4.8, 6.1, 7.0], "r²SCAN+rVV10": [-1.01, 0.85, 4.9, 6.1, 7.0], "optB88-vdW": [-0.84, 0.92, 4.1, 5.5, 6.5], "RPBE": [-0.72, 1.0, 3.3, 4.8, 5.9], "bonds_at_the_saddle": "N–H 1.33 Å", "log10_prefactor": 13.6}, {"step": "NH3* → NH3(g)", "rev-vdW-DF2": [1.21, 1.21, 3.5, 5.5, 6.9], "r²SCAN+rVV10": [1.33, 1.33, 2.2, 4.4, 6.0], "optB88-vdW": [1.2, 1.2, 3.6, 5.6, 7.0], "RPBE": [0.76, 0.76, 8.3, 9.5, 10.3], "log10_prefactor": 16.2}], "C6H6*": [{"step": "C6H6* → cyclo[CCHCHCHCHCH]* + H*", "values": "as above"}, {"step": "C6H6* → CHCHCHCHCHCH*", "rev-vdW-DF2": [-0.45, 0.97, 3.1, 4.8, 6.0], "r²SCAN+rVV10": [-0.64, 0.99, 2.8, 4.6, 5.8], "optB88-vdW": [-0.32, 1.0, 2.7, 4.5, 5.7], "RPBE": [-0.34, 1.0, 2.7, 4.4, 5.7], "bonds_at_the_saddle": "C–C 1.96 Å", "log10_prefactor": 13.3}, {"step": "C6H6* → C6H6(g)", "rev-vdW-DF2": [2.53, 2.53, -10.4, -5.7, -2.4], "r²SCAN+rVV10": [2.95, 2.95, -14.9, -9.3, -5.5], "optB88-vdW": [2.29, 2.29, -7.8, -3.5, -0.6], "RPBE": [0.97, 0.97, 6.2, 8.0, 9.3], "log10_prefactor": 16.6}]}, "the_precursor_alone": {"about": "One dose and purge of the precursor on the clean face at 400 °C, in rev-vdW-DF2's simulation.", "gases_given_off_less_taken_up_per_nm2": {"H2(g)": 7.0, "W(C6H6)2(g)": -1.5, "C6H6(g)": 0.73}, "left_on_each_nm2": {"C2*": 7.0}, "one_of_its_routes": "W(C6H6)2(g) → W(s) + C6H6(g) + 3 H2(g) + 3 C2*", "steps": [{"step": "W(C6H6)2(g) → W(C6H6)2*", "values": "as above"}, {"step": "W(C6H6)2* → W(cyclo[CCHCHCHCHCH])(C6H6)* + H*", "values": "as above"}, {"step": "W(cyclo[CCHCHCHCHCH])(C6H6)* → W(C6H6)* + cyclo[CCHCHCHCHCH]*", "values": "as above"}, {"step": "W(C6H6)* → W* + C6H6*", "values": "as above"}, {"step": "C6H6* → C6H6(g)", "values": "as above"}, {"step": "cyclo[CCHCHCHCHCH]* → CHCHCHCHCCH*", "values": "as above"}, {"step": "CHCHCHCHCCH* → CHCCHCHCCH* + H*", "values": "as above"}, {"step": "CHCCHCHCCH* → CHCCHCHC* + CH*", "values": "as above"}, {"step": "CHCCHCHC* → CCHCHC* + CH*", "values": "as above"}, {"step": "CCHCHC* → CCHCC* + H*", "values": "as above"}, {"step": "CCHCC* → CHC* + C2*", "values": "as above"}, {"step": "CHC* → C2* + H*", "values": "as above"}, {"step": "CH* → C* + H*", "times": "2", "values": "as above"}, {"step": "2 C* → C2*", "values": "as above"}, {"step": "2 H* → H2*", "times": "3", "rev-vdW-DF2": [1.03, 1.07, 2.5, 4.6, 6.0], "r²SCAN+rVV10": [1.21, 1.23, 0.6, 3.0, 4.8], "optB88-vdW": [1.0, 1.05, 2.8, 4.7, 6.1], "RPBE": [1.01, 1.06, 2.7, 4.7, 6.1], "bonds_at_the_saddle": "H–H 1.05 Å", "log10_prefactor": 14.0}, {"step": "H2* → H2(g)", "times": "3", "rev-vdW-DF2": [0.43, 0.43, 10.3, 11.0, 11.5], "r²SCAN+rVV10": [0.58, 0.58, 8.8, 9.7, 10.4], "optB88-vdW": [0.37, 0.37, 11.0, 11.5, 11.9], "RPBE": [0.25, 0.25, 12.2, 12.6, 12.8], "log10_prefactor": 14.8}, {"step": "W* → W(s)", "values": "as above"}]}, "by_thermodynamics": {"about": "Each reactant's most favourable overall reaction by itself or with the film, whatever its rate, among the calculated solids and this network's gases, by rev-vdW-DF2's free energy at 300 °C.", "W(C6H6)2": {"reaction": "11 W(s) + W(C6H6)2(g) → 12 WC(s) + 6 H2(g)", "electronic energy, and free energy at 200, 300 and 400 °C with each gas at 1 bar, in eV": {"rev-vdW-DF2": [-8.59, -12.39, -12.88, -13.36], "r²SCAN+rVV10": [-8.09, -11.89, -12.38, -12.86], "optB88-vdW": [-8.11, -11.91, -12.4, -12.88], "RPBE": [-4.4, -8.21, -8.69, -9.18]}, "agreement": "The functionals agree on the sign at 300 °C, where they differ by up to 4.19 eV, or 36% of its mean size."}, "NH3": {"reaction": "2 W(s) + NH3(g) → W2N(s) + 3/2 H2(g)", "electronic energy, and free energy at 200, 300 and 400 °C with each gas at 1 bar, in eV": {"rev-vdW-DF2": [0.04, -0.4, -0.43, -0.46], "r²SCAN+rVV10": [0.22, -0.22, -0.25, -0.29], "optB88-vdW": [-0.04, -0.48, -0.51, -0.54], "RPBE": [0.71, 0.27, 0.24, 0.21]}, "agreement": "The functionals disagree on the sign at 300 °C, where they differ by up to 0.75 eV, or 210% of its mean size."}}, "decomposition_in_the_gas": {"method": "Single points in Gaussian bases in our DFT code, on PBE0-D3(BJ) structures, for the single steps that a search with the learned potential OrbMol-v2 found likeliest. Saddles have transition-state theory's rates, and bonds that break without one a ceiling, from rejoining at every collision. The rates are for 10 Pa of the vapour in 100 Pa of N2, and are forward ones alone, so less is lost where the products rejoin. Surfaces, chains and routes of several steps aren't counted, and can be far faster. Against 5 measured rates of silanes' and aluminium alkyls' eliminations at high pressure, the rates were off by a mean factor of 18.1 in ωB97M-V, 19.8 in PBE0-D3(BJ) and 86.0 in r²SCAN-D4. As free-energy barriers, in ωB97M-V, 8 differences between them of over 0.2 eV (0.68 on average) were 29% off, and 100% had the right sign. So ωB97M-V missed our pass mark (tenfold, with differences under 50% off and 85% right in sign). No transition metal's rate was checked, nor the slowing at low pressure. These rates aren't in the simulation.", "W(C6H6)2": {"fastest_at_400_°C": "W(C6H6)2 → W(C6H6) + C6H6", "log10 of a ceiling on the calculated channels' forward rate per second at 200, 300 and 400 °C": {"ωB97M-V": [-22.9, -15.5, -10.2], "PBE0-D3(BJ)": [-22.8, -15.4, -10.2], "r²SCAN-D4": [-22.5, -15.1, -10.0], "ωB97M(2)": [-27.0, -18.9, -13.1]}}, "NH3": {"fastest_at_400_°C": "NH3 → NH2 + H", "log10 of a ceiling on the calculated channels' forward rate per second at 200, 300 and 400 °C": {"ωB97M-V": [-38.2, -29.6, -23.6], "PBE0-D3(BJ)": [-36.8, -28.6, -22.7], "r²SCAN-D4": [-36.3, -28.1, -22.3], "ωB97M(2)": [-38.4, -29.8, -23.8], "CCSD(T)": [-37.9, -29.4, -23.5]}}}}, "simulated_growth": {"about": "Simulated every 25 °C. Growth is the metal's atoms a nm² in the last cycle, and counts from 0.15. It's unlimited, as in chemical vapour deposition, if it's over 30 or if a dose of the precursor by itself still deposits over a quarter as much after 200 to 1,900 s of it, on the shared steps, which lack any traps or routes that this cycle's add. That deposit may then still be changing, by tenfold or more. What one reactant deposits otherwise is named at about that share, and etching is a net loss of the metal. Such rates assume an endless supply of gas. Self-limited growth needn't be saturated, since the cycle may clear the residues that stop a reactant by itself. A window is where growth is self-limited, the metal's share of the deposit is within 9 at.% of the film's, the precursor doesn't go on depositing with its residues, and no foreign solid is named. One is named only if it's favoured at the end of every dose (in unlimited growth, of the precursor's), among the elements and the incomplete set of compounds, nearly all binary, that were calculated. The face also has to hold over one atom a nm² of each of its foreign elements, even if only in whole ligands, so a solid may be favoured within a window too. Of several, the one that gains most for each of its atoms is named, though another may be more stable. All four functionals put every checked deposition from a halide, a carbonyl or RuO4 too far uphill, by about half of its enthalpy's mean size, so a lack of growth, or etching, may be false even where they agree.", "doubt": "The precursor's carbon has no sink in the model's main runs, so any that stays shuts the face, and limits the growth by assumption. A lack of deposition by the precursor alone, or a window's upper end, is therefore no sign that it's stable. In the other limit, if its carbon can also become graphite with no barrier, which may be too easy, the precursor alone first goes on depositing at 200 °C in rev-vdW-DF2. Only bare C atoms and chains become graphite, so any other fragments can jam the face, and delay that by over 100 K. Near or below the simulated amounts of NH* and N*, DFT's layers rebuild the face or react, so their saturation is unsure, and a real face may go on reacting.", "rev-vdW-DF2": {"outcomes": {"50 to 150 °C": "no growth of W, with solid WC favoured", "175 to 275 °C": "no growth of W, with solid C favoured", "300 to 650 °C": "no growth of W, with solid WC favoured"}, "°C": [100, 150, 200, 250, 300, 350, 400], "W in a cycle": [0, 0, 0, 0, 0, 0, 0], "W from the precursor alone, with no sink for its carbon": [0, 0, 0, 0, 0, 0, 0], "W from the precursor alone, if its residues can form solids, and its carbon graphite, with no barrier": [0, 0, 3.9, 260, 720, 500, 290], "C left in broken ligands by its first dose": [8.3, 8.3, 8.3, 15, 14, 14, 14], "at_400_°C_where_the_cycles_give_no_growth": {"left_on_each_nm2": {"N*": 8.2, "C2*": 7.0, "C*": 0.067}, "most_limiting_step": "NH3* + N* → NH2* + NH*, in the dose and purge of NH3. Its barrier on the bare face is 0.54 eV. Made ten times faster both ways, it raises the growth a few cycles later from 0.0046 to 0.02, the most of 21 tried that pile up no residue. Over the last 20 of 200 more cycles the mean growth is 0.02 with that haste, and 0.0046 without."}}, "r²SCAN+rVV10": {"outcomes": {"50 to 150 °C": "no growth of W, with solid WC favoured", "175 to 250 °C": "no growth of W, with solid C favoured", "275 to 650 °C": "no growth of W, with solid WC favoured"}, "°C": [100, 150, 200, 250, 300, 350, 400], "W in a cycle": [0, 0, 0, 0, 0, 0, 0], "W from the precursor alone, with no sink for its carbon": [0, 0, 0, 0.021, 0, 0, 0], "W from the precursor alone, if its residues can form solids, and its carbon graphite, with no barrier": [0, 0, 0.024, 1.6, 90, 140, 100], "C left in broken ligands by its first dose": [8.3, 8.3, 8.3, 12, 13, 14, 14], "at_400_°C_where_the_cycles_give_no_growth": {"left_on_each_nm2": {"N*": 9.7, "C2*": 6.9, "CN*": 0.096}, "most_limiting_step": "C* + N* → CN*, in the dose and purge of NH3. Its barrier on the bare face is 2.32 eV. Made ten times faster both ways, it raises the growth a few cycles later from 0.00031 to 0.0011, the most of 18 tried that pile up no residue. Over the last 20 of 200 more cycles the mean growth is 0.00097 with that haste, and 0.00031 without."}}, "optB88-vdW": {"outcomes": {"50 to 100 °C": "no growth of W, with solid WC favoured", "125 to 225 °C": "no growth of W, with solid C favoured", "250 °C": "no growth of W, with solid WC favoured", "275 to 400 °C": "no growth of W, with solid C favoured", "425 to 650 °C": "no growth of W, with solid WC favoured"}, "°C": [100, 150, 200, 250, 300, 350, 400], "W in a cycle": [0, 0, 0, 0, 0, 0, 0.0089], "W from the precursor alone, with no sink for its carbon": [0, 0, 0, 0, 0, 0, 0], "W from the precursor alone, if its residues can form solids, and its carbon graphite, with no barrier": [0, 1.4, 15, 140, 180, 120, 79], "C left in broken ligands by its first dose": [8.3, 14, 14, 14, 13, 13, 13], "at_400_°C_where_the_cycles_give_no_growth": {"left_on_each_nm2": {"N*": 8.2, "C2*": 6.9, "C*": 0.14}, "most_limiting_step": "NH3* + N* → NH2* + NH*, in the dose and purge of NH3. Its barrier on the bare face is 0.56 eV. Made ten times faster both ways, it raises the growth a few cycles later from 0.0089 to 0.048, the most of 23 tried that pile up no residue. Over the last 20 of 200 more cycles the mean growth is 0.048 with that haste, and 0.0089 without."}}, "RPBE": {"outcomes": {"50 to 425 °C": "no growth of W", "450 to 650 °C": "no growth of W, with solid WC favoured"}, "°C": [100, 150, 200, 250, 300, 350, 400], "W in a cycle": [0, 0, 0, 0, 0, 0, 0.0055], "W from the precursor alone, with no sink for its carbon": [0, 0, 0, 0, 0, 0, 0.0057], "W from the precursor alone, if its residues can form solids, and its carbon graphite, with no barrier": [0, 0, 0, 0, 0, 0, 0.0057], "still_changing_in_the_last_cycle": "500 to 525 °C", "C left in broken ligands by its first dose": [0, 0, 0, 0.0078, 0.019, 0.04, 0.078], "at_400_°C_where_the_cycles_give_no_growth": {"left_on_each_nm2": {"N*": 7.5, "C2*": 1.6, "CN*": 0.76, "C*": 0.27}, "most_limiting_step": "The face is still slowly filling with C, of which the doses remove less than they bring."}}, "rev-vdW-DF2, if every adsorbate crowds every other": {"50 to 175 °C": "no growth of W, with solid WC favoured", "200 to 400 °C": "no growth of W, with solid C favoured", "425 to 650 °C": "no growth of W, with solid WC favoured"}}, "one_simulated_cycle": {"about": "Cycle 6 of rev-vdW-DF2's simulation at 400 °C, on each nm². Only the largest amounts are given.", "doses": [{"dose": "W(C6H6)2", "gases_given_off_less_taken_up": {"N2(g)": 0.15, "H2(g)": 0.014}, "left_after_its_purge": {"N*": 7.9, "C2*": 7.0}}, {"dose": "NH3", "gases_given_off_less_taken_up": {"H2(g)": 57, "NH3(g)": -38, "N2(g)": 19, "HCN(g)": 0.029}, "left_after_its_purge": {"N*": 8.2, "C2*": 7.0, "C*": 0.067}}]}, "simulated_window_up_to_400_°C": {"rev-vdW-DF2": "none", "r²SCAN+rVV10": "none", "optB88-vdW": "none", "RPBE": "none", "agreement": "No functional has one.", "rev-vdW-DF2, if every adsorbate crowds every other": "none"}}